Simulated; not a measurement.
{"material": "P2₁/m MoTe₂(001) on I4₁md NbAs(101)", "family": "joints between two conductors", "design": {"substrate": "NbAs", "film": "MoTe2 P2_1/m", "fit": 1}, "method": "One abrupt interface between two stoichiometric slabs in vacuum, at 0 K, with the film strained to the substrate. Indices are on the axes of each space group's standard setting. Each crystal was relaxed beforehand in r²SCAN+rVV10 in VASP. The learned potential PET-MAD ranked its faces and endings, and with D3 chose the arrangement, and but for magnetic metals and some other magnets set the film's thinning and inner displacements and each slab's far face, which DFT holds as they are. r²SCAN+rVV10 in our DFT code (PAW, 480 eV, dipole correction) relaxed up to 6 Å on each side of the interface, and the same atoms of each slab alone, for up to three pairs of endings. The values are those of the pair with the highest work of separation less the cost of its two cuts, which is the potential's less what the bare slabs gain in DFT.", "check_against_measurements": {"summary": "The works were compared with published values for 30 pairs. The 6 pairs of solid elements, whose values rest on estimated surface energies, were 0.27 J/m² off (root mean square), but the 24 of a metal on a carbide, nitride or boride, mostly measured as liquid drops and then raised by 28% (the median by which the solid metals' calculated surface energies exceed their liquids' measured surface tensions), were 1.3 J/m² too high on average, and their differences hardly beat predicting none (1.15 against 1.26 J/m²). The work functions of 41 faces, nearly all of elements, were 0.31 eV off, and 0.11 eV too low on average. Works between other compounds, and the distance, are unchecked. About a fifth of the library was added after this comparison: most of its magnets, ordered alloys and semimetals, every crystal of over 24 atoms, and those with Pr, Nd or a noble gas.", "properties": {"work of separation": {"bar": "missed, with an error in a change of 1.18 J/m², against a bar of 0.45 and 1.44 for predicting no change", "least_change_taken_as_resolved": "1.45 J/m²"}, "contact potential": {"bar": "missed, with an error in a change of 0.41 eV, against a bar of 0.30 and 0.82 for predicting no change", "least_change_taken_as_resolved": "0.45 eV"}}}, "warnings": ["Nothing tests how far the two crystals would react in time, or whether this interface could be grown. Other faces, endings or oxygen contents can give very different values."], "caution": "Some of these results are doubtful; see the notes after them.", "substrate": {"formula": "NbAs", "space_group": "I4_1md", "lattice_lengths_A": [3.454, 3.454, 11.718], "face": "(101)", "cells_in_the_ending": 1, "outer_planes_before_relaxing": "As, Nb at 0.6 Å, Nb at 1.4 Å, As at 2.5 Å", "on_the_relaxed_bare_face": "each element's outermost atom lies at a depth of 0.0 Å for As and 0.6 Å for Nb", "bare_work_function_eV": 4.46}, "film": {"formula": "MoTe2", "space_group": "P2_1/m", "lattice_lengths_A": [6.331, 3.497, 14.167], "face": "(001)", "cells_in_the_ending": 1, "outer_planes_before_relaxing": "Te, Te at 0.6 Å, Mo₂ at 2.1 Å", "on_the_relaxed_bare_face": "each element's outermost atom lies at a depth of 0.0 Å for Te and 2.0 Å for Mo", "note": "The lattice lengths are the unstrained crystal's, and the bare levels the strained film's.", "bare_work_function_eV": 4.67}, "fit": "2 cells of MoTe₂(001) on 2 of NbAs(101), with [010] along [010], in 42.2 Å² and 56 atoms; the film is strained by −1.2% and −3.5% in the plane and +3.9% along its normal", "values": {"work_of_separation_J_per_m2": 0.95, "shortest_distance_across_A": 2.72, "contact_potential_eV": 0.21}, "standard_errors": {"contact_potential_eV": 0.01}, "definitions": {"work_of_separation_J_per_m2": "The energy to part the interface into two relaxed slabs, with the film still strained.", "shortest_distance_across_A": "The shortest distance between an atom of the substrate and one of the film.", "contact_potential_eV": "The film's work function less the substrate's, on the bare faces that join.", "standard_errors": "Rough allowances for tied endings, a field in a slab, charge in r²SCAN's bands or a semimetal's gap on the k-mesh. They aren't statistical, and leave out the method's own error."}, "search": ["the learned potential PET-MAD, with D3's dispersion, relaxed 64 placings of 4 pairs of endings, and has a work of separation of 1.22 J/m² for this one", "NbAs ends, before relaxing and in one cell of its face, in As, Nb at 0.6 Å, Nb at 1.4 Å, As at 2.5 Å", "MoTe₂ ends, before relaxing and in one cell of its face, in Te, Te at 0.6 Å, Mo₂ at 2.1 Å"], "other_endings": ["in the same DFT with MoTe₂ ending in another arrangement of the same planes, which ranks 0.00 J/m² behind: contact potential +0.23 eV and work of separation 0.95 J/m², with a bare work function of 4.68 eV for MoTe₂ and Te–As nearest across (its joined cell's furthest atom, of Te, moved 0.35 Å)", "in the same DFT with NbAs ending in As, As at 0.8 Å, Nb at 1.4 Å, Nb at 2.2 Å and MoTe₂ ending in another arrangement of the same planes, which ranks 0.63 J/m² behind: contact potential −0.67 eV and work of separation 0.49 J/m², with a bare work function of 5.36 eV for NbAs, a bare work function of 4.68 eV for MoTe₂ and Te–As nearest across (its joined cell's furthest atom, of Te, moved 0.16 Å)", "another pair of endings ties with the first, in this ranking or in the potential's alone, so its values could have come first"], "bonding": "shortest distance across 2.72 Å (Te–As, the film's atom first); contacts within 1.17 times their covalent radii and 0.7 Å of both atoms' shortest: Te–As 2.4 per nm² at 2.72 Å, Te–Nb 11.9 per nm² at 2.79–3.14 Å", "structure": {"cell_A": [[3.454, 0.0, 0.0], [0.0, 12.217, 0.0], [0.0, 0.0, 40.32]], "symbols": "As Nb Nb As As Nb Nb As As Nb Nb As As Nb Nb As As Nb Nb As As Nb Nb As As Nb Nb As As Nb Nb As Te Te Mo Mo Te Te Te Te Mo Mo Te Te Te Te Mo Mo Te Te Te Te Mo Mo Te Te", "substrate_atoms": 32, "positions_from_the_learned_potential_A": [[1.7, 4.73, 7.36], [1.73, 2.58, 8.63], [3.45, 5.2, 9.32], [0.0, 1.04, 9.85], [1.72, 3.85, 10.78], [1.73, 1.45, 11.84], [-0.0, 4.26, 12.68], [0.0, 0.04, 13.23], [1.73, 2.85, 14.06], [1.73, 0.45, 15.09], [0.0, 3.34, 15.96], [1.73, 5.2, 16.64], [1.73, 1.88, 17.23], [3.45, 5.57, 18.61], [0.0, 2.15, 19.07], [1.73, 3.96, 19.77], [3.43, 10.84, 7.36], [0.0, 8.69, 8.63], [1.72, 11.31, 9.32], [1.73, 7.14, 9.85], [3.45, 9.96, 10.78], [3.45, 7.56, 11.84], [1.73, 10.37, 12.68], [1.73, 6.15, 13.23], [-0.0, 8.96, 14.06], [3.45, 6.6, 15.22], [1.73, 9.34, 16.01], [3.45, 11.25, 16.43], [3.45, 7.97, 17.51], [1.73, 11.74, 18.3], [1.73, 8.54, 19.45], [0.0, 10.47, 19.66], [0.01, 3.34, 32.96], [1.73, 6.41, 32.43], [1.73, 2.7, 30.98], [3.45, 4.93, 30.78], [0.0, 1.22, 29.35], [1.72, 4.28, 28.8], [1.73, 1.72, 25.78], [0.0, 4.95, 25.21], [0.01, 2.46, 23.85], [1.73, 6.44, 23.55], [1.73, 4.02, 22.48], [0.0, 6.92, 21.23], [0.01, 9.44, 32.96], [1.73, 0.3, 32.43], [1.73, 8.81, 30.98], [3.45, 11.04, 30.78], [0.0, 7.32, 29.35], [1.72, 10.39, 28.8], [1.73, 7.93, 25.79], [0.01, 10.96, 25.16], [0.0, 8.51, 23.8], [1.73, 0.2, 23.52], [1.73, 9.96, 22.23], [0.01, 1.0, 21.58]], "relaxed_positions_A": [[1.7, 4.73, 7.36], [1.73, 2.58, 8.63], [3.45, 5.2, 9.32], [0.0, 1.04, 9.85], [1.72, 3.85, 10.78], [1.73, 1.45, 11.84], [0.0, 4.26, 12.68], [0.0, 0.04, 13.23], [1.73, 2.85, 14.06], [1.73, 0.47, 15.11], [0.0, 3.34, 15.96], [1.73, 5.21, 16.63], [1.73, 1.89, 17.27], [3.45, 5.58, 18.61], [0.0, 2.18, 19.12], [1.73, 3.99, 19.74], [3.43, 10.84, 7.36], [0.0, 8.69, 8.63], [1.72, 11.31, 9.32], [1.73, 7.14, 9.85], [3.45, 9.96, 10.78], [3.45, 7.56, 11.84], [1.73, 10.37, 12.68], [1.73, 6.15, 13.23], [0.0, 8.96, 14.06], [3.45, 6.6, 15.21], [1.73, 9.34, 16.02], [3.45, 11.25, 16.45], [3.45, 7.97, 17.5], [1.73, 11.75, 18.3], [1.73, 8.57, 19.4], [0.0, 10.5, 19.7], [0.01, 3.55, 33.06], [1.73, 6.62, 32.53], [1.73, 2.91, 31.08], [3.45, 5.14, 30.89], [0.0, 1.43, 29.45], [1.72, 4.5, 28.91], [1.73, 1.73, 25.81], [0.0, 4.92, 25.22], [0.0, 2.43, 23.87], [1.73, 6.37, 23.57], [1.73, 3.99, 22.47], [0.0, 6.98, 21.26], [0.01, 9.66, 33.06], [1.73, 0.51, 32.53], [1.73, 9.02, 31.08], [3.45, 11.25, 30.89], [0.0, 7.53, 29.45], [1.72, 10.6, 28.91], [1.73, 7.93, 25.78], [0.0, 10.92, 25.14], [0.0, 8.47, 23.77], [1.73, 0.19, 23.56], [1.73, 9.94, 22.23], [0.0, 0.94, 21.63]], "largest_force_eV_per_A": 0.03}, "notes_on_the_results": {"warnings": ["MoTe₂ has few states at its Fermi level, which its faces, strain or doping can therefore move, and it's calculated without spin–orbit coupling."]}, "run_times": ["structure search with the learned potential PET-MAD and D3 (56 atoms): 146 s on 16 vCPUs (AMD EPYC).", "r²SCAN+rVV10 relaxation of a slab in our DFT code, 7 runs (24 to 56 atoms): 38 to 172 s each on 16 vCPUs (AMD EPYC, Intel Xeon).", "r²SCAN+rVV10 single point of a slab in our DFT code, 3 runs (56 atoms): 109 to 348 s each on 60 vCPUs (AMD EPYC, Intel Xeon).", "r²SCAN+rVV10 single point of a slab in our DFT code, 4 runs (24 to 32 atoms): 43 to 126 s each on 16 vCPUs (AMD EPYC)."]}